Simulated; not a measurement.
{"formula": "Y(HCO2)3", "space_group": "R3m", "property": "phonon spectrum", "method": {"name": "harmonic phonons by finite displacements in r²SCAN", "program": "The DFT code for the forces and phonopy 4.13 for the dynamical matrices, with our own scripts for the force constants, their interpolation and the sums", "known_error": "In our tests of r²SCAN on insulators without moments, the highest optical frequency at Γ, without any longitudinal shift, was typically 1.3% from the measured one (91 crystals) and the entropy at 298 K 1.2% (62), with nine in ten within about 6 and 4%, but one soft polar mode was 30% too low. Those tests had phonopy's usual interpolation, and not this one, which hasn't been tested against measurement. It's least sure for the softest sound waves, which it can make too stiff or too soft, and so for the displacements, above all in layers, chains or molecules."}, "notes": ["The force constants are from frozen waves at 6 distinct wavevectors, on a superlattice that is at least 13 Å across.", "The LO–TO splitting is from Born charges and ε∞ found by perturbation theory with r²SCAN.", "The sums over the modes are given whether or not the crystal survives to each temperature, and leave out anharmonicity and thermal expansion.", "An instability between the calculated wavevectors could be missed, as could a weak one to a uniform strain.", "The Debye temperature is that of a Debye spectrum with the same mean frequency, and can lie far from the usual one, which rests on the sound waves.", "Wavevectors q are in the reciprocal axes of the conventional cell. After ≡ comes the shortest equivalent one.", "The remaining notes are on the crystal's structure and ground state.", "The gap in r²SCAN is typically 20 to 30% too narrow, by our tests."], "values": {"has_imaginary_modes": false, "highest_frequency_cm-1": 3069, "optical_frequencies_at_gamma_cm-1": [143, 154, 154, 175, 181, 181, 208, 208, 244, 244, 246, 266, 266, 270, 293, 314, 327, 327, 784, 784, 786, 1099, 1112, 1112, 1381, 1381, 1387, 1436, 1461, 1461, 1597, 1602, 1602, 3066, 3068, 3068], "frequencies_at_zone_boundary_cm-1": {"q = (0, 1/2, 1) ≡ (1/2, 1/2, 0)": [80, 84, 104, 122, 144, 172, 184, 188, 190, 201, 215, 241, 244, 258, 280, 281, 286, 306, 308, 323, 340, 783, 784, 790, 1104, 1108, 1111, 1380, 1381, 1388, 1441, 1456, 1472, 1587, 1602, 1698, 3066, 3068, 3068], "q = (1/2, 0, 1/2)": [97, 120, 134, 140, 152, 170, 192, 194, 200, 218, 229, 244, 244, 259, 261, 275, 280, 286, 325, 326, 339, 790, 792, 796, 1101, 1104, 1106, 1378, 1382, 1388, 1455, 1456, 1456, 1584, 1604, 1630, 3068, 3069, 3069], "q = (0, 0, 3/2) ≡ (0, 1, 1/2)": [110, 113, 113, 127, 151, 151, 175, 200, 219, 219, 235, 235, 245, 245, 270, 276, 276, 280, 331, 331, 340, 789, 789, 800, 1101, 1101, 1108, 1373, 1373, 1394, 1453, 1453, 1467, 1603, 1607, 1607, 3068, 3069, 3069]}, "dispersion_cm-1": {"(ζ, 0, 0)": {"ζ = 0": [0, 0, 0, 143, 154, 157, 175, 181, 182, 208, 210, 244, 246, 264, 266, 270, 293, 314, 326, 327, 360, 784, 785, 786, 1099, 1112, 1112, 1381, 1382, 1387, 1436, 1461, 1471, 1597, 1602, 1691, 3066, 3068, 3068], "ζ = 3/4*": [80, 87, 100, 120, 154, 169, 174, 188, 190, 200, 221, 238, 239, 265, 280, 285, 289, 303, 313, 321, 335, 783, 783, 791, 1104, 1108, 1111, 1379, 1380, 1389, 1443, 1454, 1473, 1591, 1598, 1698, 3066, 3067, 3068], "ζ = 3/2": [80, 84, 104, 122, 144, 172, 184, 188, 190, 201, 215, 241, 244, 258, 280, 281, 286, 306, 308, 323, 340, 783, 784, 790, 1104, 1108, 1111, 1380, 1381, 1388, 1441, 1456, 1472, 1587, 1602, 1698, 3066, 3068, 3068]}, "(ζ, ζ, 0)": {"ζ = 0": [0, 0, 0, 143, 154, 157, 175, 181, 182, 208, 210, 244, 246, 264, 266, 270, 293, 314, 326, 327, 360, 784, 785, 786, 1099, 1112, 1112, 1381, 1382, 1387, 1436, 1461, 1471, 1597, 1602, 1691, 3066, 3068, 3068], "ζ = 1/3*": [63, 78, 102, 115, 157, 169, 181, 188, 192, 199, 213, 229, 247, 263, 277, 281, 285, 309, 315, 324, 344, 783, 785, 789, 1102, 1109, 1111, 1380, 1381, 1388, 1440, 1457, 1472, 1589, 1602, 1696, 3066, 3068, 3068], "ζ = 1/2": [80, 84, 104, 122, 144, 172, 184, 188, 190, 201, 215, 241, 244, 258, 280, 281, 286, 306, 308, 323, 340, 783, 784, 790, 1104, 1108, 1111, 1380, 1381, 1388, 1441, 1456, 1472, 1587, 1602, 1698, 3066, 3068, 3068]}, "(0, 0, ζ)": {"ζ = 0": [0, 0, 0, 143, 154, 154, 181, 181, 208, 208, 239, 244, 244, 246, 266, 266, 275, 293, 321, 327, 327, 784, 784, 806, 1099, 1112, 1112, 1381, 1381, 1405, 1447, 1461, 1461, 1602, 1602, 1612, 3067, 3068, 3068], "ζ = 3/4": [106, 112, 112, 140, 166, 166, 202, 202, 208, 208, 213, 228, 243, 243, 268, 279, 288, 288, 324, 324, 335, 789, 790, 790, 1105, 1105, 1107, 1382, 1382, 1388, 1448, 1448, 1467, 1585, 1585, 1682, 3067, 3067, 3069], "ζ = 3/2": [110, 113, 113, 127, 151, 151, 175, 200, 219, 219, 235, 235, 245, 245, 270, 276, 276, 280, 331, 331, 340, 789, 789, 800, 1101, 1101, 1108, 1373, 1373, 1394, 1453, 1453, 1467, 1603, 1607, 1607, 3068, 3069, 3069]}}, "density_of_states": {"bin_width_cm-1": 200, "percent_of_modes": [21, 32, 0, 8, 0, 8, 8, 11, 4, 0, 0, 0, 0, 0, 0, 8]}, "mean_frequency_cm-1": 842, "mean_frequency_by_element_cm-1": {"Y": 174, "H": 1682, "C": 920, "O": 495}, "debye_temperature_of_the_mean_frequency_K": 1616, "widest_gap_cm-1": 1363, "branch_groups": [{"branches": 21, "range_cm-1": [0, 360], "kinetic_energy_percent": {"O": 61, "C": 18, "Y": 14}}, {"branches": 3, "range_cm-1": [783, 806], "kinetic_energy_percent": {"O": 75, "C": 23}}, {"branches": 3, "range_cm-1": [1099, 1112], "kinetic_energy_percent": {"H": 60, "C": 35}}, {"branches": 3, "range_cm-1": [1373, 1405], "kinetic_energy_percent": {"O": 55, "C": 40}}, {"branches": 3, "range_cm-1": [1436, 1473], "kinetic_energy_percent": {"H": 78, "O": 17}}, {"branches": 3, "range_cm-1": [1584, 1703], "kinetic_energy_percent": {"C": 64, "O": 20, "H": 15}}, {"branches": 3, "range_cm-1": [3066, 3069], "kinetic_energy_percent": {"H": 92}}], "zero_point_energy_meV_per_atom": 156.7, "vibrational_free_energy_meV_per_atom": {"50 K": 157, "100 K": 156, "200 K": 149, "298 K": 136, "600 K": 72, "1000 K": -55}, "vibrational_entropy_J_per_K_mol_atoms": {"50 K": 0.7, "100 K": 3.6, "200 K": 9.7, "298 K": 14.6, "600 K": 25.5, "1000 K": 35.5}, "isochoric_heat_capacity_J_per_K_mol_atoms": {"50 K": 2.0, "100 K": 6.5, "200 K": 11.1, "298 K": 13.3, "600 K": 17.9, "1000 K": 21.0}, "isochoric_specific_heat_at_298_K_J_per_g_K": 0.772, "mean_on_site_force_constant_N_per_m": {"Y": 192, "H": 228, "C": 940, "O": 428}, "rms_displacement_along_one_axis_at_298_K_Å": {"Y": 0.073, "H": 0.196, "C": 0.1, "O": 0.107}, "rms_displacement_along_one_axis_at_0_K_Å": {"Y": 0.037, "H": 0.145, "C": 0.061, "O": 0.064}, "rms_displacement_by_axis_at_298_K_Å": {"Y": {"c": 0.072, "perpendicular to c": 0.074}, "H": {"c": 0.114, "perpendicular to c": 0.226}, "C": {"c": 0.084, "perpendicular to c": 0.107}, "O": {"c": 0.096, "perpendicular to c": 0.111}}}, "structure": {"cell": {"a": 10.361, "c": 3.963}, "sites": [["Y", "3a", 0, 0, 0], ["H", "9b", 0.1612, 0.8388, 0.4754], ["C", "9b", 0.1796, 0.8204, 0.2119], ["O", "9b", 0.1315, 0.8685, 0.9831], ["O", "9b", 0.2492, 0.7508, 0.1608]], "relaxed_in": "r²SCAN", "starting_structure": "a calculated one from the Materials Project"}, "ground_state": {"method": "r²SCAN", "program": "dft", "energy_above_hull_meV_per_atom": 129, "magnetic_order": "none"}, "notes_on_the_results": {"notes": ["For the interpolation, each force constant, apart from the dipoles' part, which is summed by Ewald's method, is shared among its pair's periodic images, with weights that fall as the seventh power of their distance, and the shares are then adjusted to meet Born and Huang's conditions of rotational invariance and zero stress. That leaves the modes at the superlattice's own wavevectors as they were calculated.", "The optical frequencies at Γ are without the shift of the longitudinal modes, which takes none above the highest.", "The zone's boundary is listed only where a wave doubles the cell. The softest mode there has 61% of its kinetic energy on Y and 31% on O. Y moves furthest.", "The dispersion's lines are in the reciprocal axes of the conventional cell, and run from Γ up to the wave that doubles the primitive cell. A point with * is interpolated, which is least sure for the lowest branches, and can make a real mode imaginary, or an imaginary one real. At ζ = 0 the longitudinal modes have their shift for that direction."]}, "run_times": {"this_property": ["r²SCAN single point, 19 runs (13 atoms, 128 k-points): 9 to 15 s each on 4 vCPUs, summing to 4.2 min.", "r²SCAN single point, 84 runs: from 6 s (26 atoms, 4×4×4 k-mesh) to 21 s (52 atoms, 32 k-points) on 16 vCPUs (AMD EPYC), summing to 16 min.", "r²SCAN DFPT permittivity and Born charges with their ground state (13 atoms, 112 k-points, further k-points of its own for the field's response): 8 s on 16 vCPUs (AMD EPYC).", "phonopy, phonon spectrum and thermal properties from given force constants (13 atoms): 6 s on 4 vCPUs (AMD EPYC).", "phonopy, phonon spectrum and thermal properties from given force constants (13 atoms): 37 s on 1 vCPU (Intel Xeon).", "phonopy, phonon density of states from given force constants (13 atoms): 15 s on 1 vCPU (Intel Xeon).", "phonopy, phonon dispersion from given force constants (13 atoms): 1 s on 1 vCPU (Intel Xeon).", "Together these used 4.6 vCPU-hours."]}}